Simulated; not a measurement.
{"formula": "Zr3Co3Ga", "space_group": "Cmcm", "property": "optical response and colour of a metal", "method": {"name": "r²SCAN", "program": "dft", "known_error": "In our tests on 21 metals, its reflectance near 633 nm missed the measured one by 4 percentage points in the median, but by 19 to 28 in copper, TiN and AuAl₂, and in an earlier test by 38 in VN."}, "notes": ["The spectrum is that of independent particles, without local fields or spin–orbit coupling. The free electrons' damping isn't calculated, but taken as 0.1 eV. The transitions between bands are smeared by 0.1 eV, and their lifetimes, which would smooth peaks and dips, are left out.", "A reflectance is a flat surface's at normal incidence, and the colour is that of its mirror reflection in daylight. They and ε are means over polarisations. The film is free-standing and has that mean ε, and the sunlight is AM1.5G. The sphere is far smaller than the wavelength, and a value for a range is a mean over photon energy.", "The lowest plasmon is taken as the first energy at which ε₁ rises through zero with an ε₂ under 2, or under 5 if that zero is sharp. The strongest peak of energy loss can lie far higher. Over 8 eV ε₁ often grazes zero, so the plasmon can be many eV wide, and another zero could have counted. Its energy hasn't been tested against measurement.", "The remaining notes are on the crystal's structure and ground state.", "r²SCAN puts the magnetic metals Cr, Fe and Co too low in energy beside many of their compounds, so one that has been made can seem unstable, most of all where that element is among its competing phases."], "structure": {"cell": {"a": 4.003, "b": 9.091, "c": 12.198}, "sites": [["Zr", "4c", 0, 0.0121, 0.25], ["Zr", "8f", 0, 0.298, 0.1052], ["Co", "4c", 0, 0.74, 0.25], ["Co", "8f", 0, 0.4092, 0.5935], ["Ga", "4a", 0, 0, 0]], "relaxed_in": "r²SCAN", "starting_structure": "a calculated one from the Alexandria database"}, "values": {"unscreened_plasma_energy_of_free_electrons_eV": 3.35, "least_unscreened_plasma_energy_over_polarisations_eV": 2.43, "polarisation_of_plasmon_and_onset": "along a", "lowest_plasmon_eV": 15.7, "interband_onset_eV": null, "reflectance_percent": {"450 nm": 55, "550 nm": 59, "633 nm": 57, "650 nm": 57}, "permittivity_at_633_nm": {"ε1": 1.5, "ε2": 25}, "interband_ε2": {"0.5 eV": 69, "0.75 eV": 59, "1 eV": 46, "1.25 eV": 34, "1.5 eV": 31, "2 eV": 26, "3 eV": 15, "5 eV": 9.1}, "colour_CIELAB": {"L*": 81, "a*": -3, "b*": 3, "C*": 4}, "sunlight_absorbed_by_an_opaque_piece_percent": 39, "daylight_through_a_10_nm_film_percent": 17, "width_of_hyperbolic_range_eV": 0.0, "absorption_of_a_small_sphere_in_water_um2_per_um3": {"400 to 700 nm": 13, "700 to 1350 nm": 4.3}, "mean_interband_ε2_from_800_to_2500_nm": 46}, "ground_state": {"method": "r²SCAN", "program": "dft", "energy_above_hull_meV_per_atom": 86, "magnetic_order": "none"}, "notes_on_the_results": {"notes": ["The free electrons' plasma energy is 3.35 eV (4.6 along a, 2.5 along b and 2.4 along c). The plasmon is given for light polarised along a, where the crystal conducts best. That polarisation's ε₁ first rises through zero at 1.93 eV, but with an ε₂ of 19 that is too damped to count as a plasmon. The lowest zero that is sharp, or has little loss, is the plasmon at 15.70 eV.", "For light polarised along a, the ε₂ of the transitions between bands is already over 1 at 0.3 eV, the lowest energy that is looked at, so no onset is given. A clear window, in which it stays under 1 just above the plasmon, is looked for only where the plasmon lies under 5 eV.", "At 633 nm, by axis, ε is 0.59 + 19i along a, 5.8 + 30i along b and −1.9 + 27i along c. Depending on the polarisation, it reflects 53% along a, 58% along b and 60% along c, a contrast of 7 points.", "The absorption of a small sphere of it in water has no strong, clear peak between 0.5 and 5 eV, but rises to 58 μm² per μm³ by 5 eV. The sphere's plasmon needs ε₁ near −3.5 and a small ε₂.", "From 1.03 eV to 2.18 eV, ε₁ is negative for one polarisation and positive for another, and that is the widest of several such stretches. But to count as hyperbolic it has to be larger in size than ε₂ in both, and no such range is 0.05 eV wide. Within that stretch it comes nearest at 1.31 eV, where ε is −6.7 + 27i along a, 8.9 + 37i along b and −1.1 + 37i along c."]}, "run_times": {"this_property": ["r²SCAN single point with independent-particle optics (14 atoms, 288 k-points, 144-point k-mesh for the optics, 230 bands, k·p interpolation between the k-points): 4.0 min on 4 vCPUs (AMD EPYC)."]}}